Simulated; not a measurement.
{"formula": "MoS2", "space_group": "P6_3/mmc", "property": "core-level binding energy in X-ray photoemission", "of": {"line": "Mo 3d5/2"}, "method": {"name": "HSE06 without the valence electrons' spin–orbit coupling, with a core electron taken out of one atom in a supercell of 54 atoms, and the valence electrons relaxed (ΔSCF)", "program": "dft", "known_error": "In our tests without moments, this calculation in HSE06 put 15 measured lines of elements past Ti too low by 0.4 to 2.8 eV, so only differences between one element's crystals should be set against measurements."}, "notes": ["The hole leaves the supercell charged. The DFT code adds 0.14 eV for its periodic images, with the electrons' permittivity of 5.6 to 14.7 that it gives in r²SCAN.", "Counted from the valence band's top, an energy tells as much of that top as of the atom's charge, and a spectrum that is counted from the Fermi level would lie higher.", "The energies are the calculation's own, with no measured line to set their scale. In the supercell, the DFT code's search for a lower state of the electrons was off. Satellites, vibrations and surfaces are left out."], "caution": "The crystal's structure or ground state is in some doubt; see the notes after the results.", "structure": {"cell": {"a": 3.176, "c": 12.514}, "sites": [["Mo", "2b", 0, 0, 0.25], ["S", "4f", "1/3", "2/3", 0.1258]], "relaxed_in": "r²SCAN+rVV10", "starting_structure": "a calculated one from the Materials Project"}, "values": {"binding_energy_from_the_valence_band_top_eV": 227.59, "counted_from": "the valence band's top"}, "ground_state": {"method": "r²SCAN+rVV10", "program": "dft", "energy_above_hull_meV_per_atom": 5, "magnetic_order": "none"}, "notes_on_the_results": {"notes": ["The same calculation in plain r²SCAN gives 229.27 eV. Part of that difference is the core's own, and alike in all of the element's crystals.", "The remaining notes are on the crystal's structure and ground state.", "The crystal lies 5 meV per atom above another structure of this formula, a measured one (COD 1531960) in space group P6_3/mmc too but with its atoms arranged differently.", "At its size, the gap in r²SCAN+rVV10 is typically 20 to 40% too narrow, by our tests, and can be under half the real one."]}, "run_times": {"this_property": ["HSE06 single point (6 atoms, 162 k-points): 7 s on 16 vCPUs (AMD EPYC).", "r²SCAN DFPT permittivity and Born charges with their ground state (6 atoms, 363 k-points, 363-point k-mesh for the density and further k-points of its own for the field's response): 5 s on 16 vCPUs (AMD EPYC).", "pydefect, image-charge correction: 2 s on 4 vCPUs (AMD EPYC).", "HSE06 ΔSCF core-level binding energy from a ground state and a spin-polarised core-hole run (54 atoms, 18 k-points): 19 min on 32 vCPUs (Intel Xeon).", "r²SCAN+rVV10 single point (6 atoms, 162 k-points): 3 s on 4 vCPUs (AMD EPYC).", "r²SCAN single point (6 atoms, 162 k-points): 3 s on 4 vCPUs (AMD EPYC).", "r²SCAN ΔSCF core-level binding energy from a ground state and a spin-polarised core-hole run (54 atoms, 18 k-points): 2.1 min on 16 vCPUs (Intel Xeon).", "Together these used 11 vCPU-hours."]}}